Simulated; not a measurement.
{"formula": "Mn2Co2RhPtAl2", "space_group": "P-4m2", "property": "magnetic ground state among collinear orders", "method": {"name": "r²SCAN", "program": "dft", "known_error": "On metals of V to Ni other than oxides and halides in our tests, it told rightly whether a magnet has a net moment or is an antiferromagnet in 82 of 96, made strong magnets' net moments 14% too large on average, and gave moments to 13 of 22 that have no magnetic order. Its competing phases and elements may have used any of our builds. Put on one zero, their energies agreed within 0.13 meV per atom in nine of ten, but about one magnetic run in fifty ended in another state."}, "notes": ["The moments are spins alone, and a site's is that within a sphere whose radius is about 0.4 of its atom's shortest bond.", "A label such as Co1 counts that element's sites, in the structure's order.", "The values with spin–orbit coupling rest on a further run, with no atom moved and the spins started along c. All the others leave it out.", "The polarisation is averaged over about 0.1 eV.", "Moments that are too large can reverse the polarisation's sign, as they do in iron.", "r²SCAN puts the magnetic metals Cr, Fe and Co too low in energy beside many of their compounds, so one that has been made can seem unstable, most of all where that element is among its competing phases.", "In our tests r²SCAN made most magnetic metals' net moments too large, a few by over half. A weak moment can be several times too large, and even a large one may not be real."], "caution": "Some of these results are doubtful; see the notes after them.", "values": {"magnetic_order": "ferromagnetic", "kind_of_order_is_decided_in_this_method": true, "net_moment_μB_per_formula_unit": 9.28, "magnetisation_T": 1.05, "site_moments_μB": {"Mn": 3.46, "Co1": 1.26, "Co2": 1.33, "Rh": 0.25, "Pt": 0.19, "Al": -0.09}, "spin_polarisation_at_fermi_level_percent": 42, "with_spin_orbit": {"sizes_of_spin_moments_μB": {"Mn": 3.46, "Co": 1.3, "Rh": 0.25, "Pt": 0.19}, "net_spin_moment_μB_per_formula_unit": 9.27}, "without_it_on_the_same_k_points": {"sizes_of_spin_moments_μB": {"Mn": 3.46, "Co": 1.29, "Rh": 0.25, "Pt": 0.19}, "net_spin_moment_μB_per_formula_unit": 9.27}, "list_of_orders": [{"order": "parallel spins", "energy_meV_per_magnetic_atom": 0}, {"order": "spins opposed in half of the Co1–Mn pairs at 2.54 Å, none of the Co2–Mn pairs at 2.57 Å and 1/3 of the Mn–Mn pairs at 5.91 Å", "energy_meV_per_magnetic_atom": 87}, {"order": "spins opposed in none of the Co1–Mn pairs at 2.54 Å, half of the Co2–Mn pairs at 2.57 Å and 1/3 of the Mn–Mn pairs at 5.91 Å", "energy_meV_per_magnetic_atom": 88}, {"order": "spins opposed in none of the Co1–Mn pairs at 2.54 Å, all of the Co2–Mn pairs at 2.57 Å and none of the Mn–Mn pairs at 5.91 Å", "energy_meV_per_magnetic_atom": 139}]}, "structure": {"cell": {"a": 4.177, "c": 5.913}, "sites": [["Mn", "2g", 0, 0.5, 0.2453], ["Co", "1a", 0, 0, 0], ["Co", "1c", 0.5, 0.5, 0.5], ["Rh", "1b", 0.5, 0.5, 0], ["Pt", "1d", 0, 0, 0.5], ["Al", "2g", 0, 0.5, 0.7547]], "relaxed_in": "r²SCAN", "starting_structure": "a calculated one from the Open Quantum Materials Database"}, "ground_state": {"method": "r²SCAN", "program": "dft", "energy_above_hull_meV_per_atom": 49}, "notes_on_the_results": {"notes": ["By their coarse meshes of k-points, the list's energies can be several meV off.", "This is the lowest state found from 11 collinear starts. The list's distances and energies, per Mn or Co atom, are from rougher runs with fewer k-points, on the structure relaxed from parallel spins. An order that turns over less often, as with two layers up and two down, or unevenly, as with one spin in four, lies closer to parallel spins, at +79 meV per Mn or Co atom with the full k-points, but isn't counted as the best other state. At least one more order whose period is longer than the shortest in its direction lies closer too, and isn't counted either. The list leaves out further states, from +163 up."]}}